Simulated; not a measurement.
{"formula": "Tl2LaAcS4", "space_group": "P2/m", "property": "band gap", "method": {"name": "HSE06, without phonons or spin–orbit coupling, but for the values that name the coupling", "program": "dft", "known_error": "In our tests on 150 semiconductors to which it gave 1 to 4 eV, HSE06 missed the measured gap by 0.3 eV on average, and was up to about 1 eV too narrow in ionic ones."}, "notes": ["The change that spin–orbit coupling makes to the gap is from HSE06 made self-consistent with it.", "Coordinates of k are in the reciprocal axes of the conventional cell."], "structure": {"cell": {"a": 7.506, "b": 4.332, "c": 7.754, "beta": 108.81}, "sites": [["Tl", "1a", 0, 0, 0], ["Tl", "1e", 0.5, 0.5, 0], ["La", "1f", 0, 0.5, 0.5], ["Ac", "1g", 0.5, 0, 0.5], ["S", "2m", 0.2298, 0, 0.7099], ["S", "2n", 0.2551, 0.5, 0.2869]], "relaxed_in": "r²SCAN+rVV10", "starting_structure": "a calculated one from the Alexandria database"}, "values": {"band_gap_eV": 2.66, "gap_type": "indirect", "valence_top_at": "zone-boundary point k = (0, 0, 0.5)", "conduction_bottom_at": "zone-boundary point k = (0.5, 0.5, −0.5)", "least_direct_gap_eV": 2.85, "least_direct_gap_at": "zone-boundary point k = (0, 0, 0.5)", "band_gap_with_spin_orbit_eV": 2.64, "least_direct_gap_with_spin_orbit_eV": 2.8}, "ground_state": {"method": "r²SCAN+rVV10", "program": "dft", "energy_above_hull_meV_per_atom": 30, "band_gap_eV": 2.29, "band_gap_with_spin_orbit_eV": 2.23, "magnetic_order": "none"}, "run_times": {"this_property": ["HSE06 single point with band energies, 2 runs (8 atoms): 8 s (16 k-points, bands at 1 k-point) and 22 s (48 k-points, bands at 7 k-points) on 16 vCPUs.", "HSE06+SOC single point with band energies (8 atoms, 16 k-points, bands at 1 k-point): 5.5 min on 32 vCPUs (Intel Xeon).", "Together these used 3.1 vCPU-hours."]}}